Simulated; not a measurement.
{"series": "On ZnF₂(110), a reagent hands one CH₃ to one Zn atom, and leaves with one of the surface's halogen atoms", "what_changes": "the reagent", "about": "These values are gathered from the members' own records, and the series may have further members that aren't given here. A pair of members is compared in the methods that have both. The methods disagree on it if two put it in opposite orders, each by more than any stated margin, and it's otherwise too close to tell if one is within that margin. Signs are counted likewise. A percentage is null where the mean size is within the margin. Agreement between methods doesn't show that they're right.", "quantities": [{"quantity": "the barrier from the lowest earlier minimum on the surface to the saddle, in eV", "methods_and_checks": ["A model of a step in thermal atomic layer etching. Materials and reagents are varied systematically, so this pair needn't be a known or workable etch. A star marks what is bound to the surface. Each gas is the one written molecule, though some would condense or form dimers, as those of Al and Ga do strongly. Plane-wave PAW DFT on slabs in the DFT code, with no zero-point terms. A learned potential proposed the structures, r²SCAN+rVV10 converged them, and any other method is a single point on those. This sort missed our check against the temperatures at which chlorosilanes begin to exchange Cl for F on fluoride powders, which tests only an order. Over 14 cases, the path's highest point over the free reagent in r²SCAN+rVV10 put 16 of 22 like pairs (73%) in the measured order, where the mark was 75% and chance gives 50%. No other reagent or sort of surface was tested. Si(CH₃)₄, which doesn't react, lay above SiCl₄ on 5 of the 5 fluorides that have both values, where the mark was 5 of 6. No single step's measured barrier was found. RPBE has no dispersion term, so can put a state that dispersion binds, as it does a large adsorbed molecule, far too high. The methods' agreement is therefore also counted without it. A search with twice the effort and another seed led DFT to a highest saddle or a product over 0.1 eV lower in 8 of 28 repeated cases (by up to 1.19 eV), and to another sort of outcome in 3. On bare oxides alone, it found a lower one in 4 of 7. "], "members": [{"member": "Al(CH₃)₃", "note": "F* + Al(CH₃)₃ → CH₃* + AlF(CH₃)₂. Al goes to a bridging F that isn't bonded to that Zn atom. The path rises with no saddle."}, {"member": "AlCl(CH₃)₂", "note": "F* + AlCl(CH₃)₂ → CH₃* + AlFCl(CH₃). Al goes to a bridging F that isn't bonded to that Zn atom. The Al–F bond is already made at the path's start, and its forming may have a barrier. In r²SCAN+rVV10 this path's own products lie 2.5 eV above the saddle.", "r²SCAN+rVV10": 0.04, "HSE06-D3(BJ)": 0.05, "rev-vdW-DF2": 0.02, "RPBE": 0.07, "ωB97M-V": 0.05}, {"member": "B(CH₃)₃", "note": "F* + B(CH₃)₃ → CH₃* + BF(CH₃)₂. B goes to a bridging F that isn't bonded to that Zn atom. In r²SCAN+rVV10 this path's own products lie 0.4 eV above the saddle.", "r²SCAN+rVV10": 1.06, "HSE06-D3(BJ)": 1.03, "rev-vdW-DF2": 0.91, "RPBE": 0.89, "ωB97M-V": 1.1}, {"member": "Si(CH₃)₄", "note": "F* + Si(CH₃)₄ → CH₃* + SiF(CH₃)₃. Si goes to a bridging F that isn't bonded to that Zn atom.", "r²SCAN+rVV10": 1.79, "HSE06-D3(BJ)": 1.87, "rev-vdW-DF2": 1.6, "RPBE": 1.7, "ωB97M-V": 1.75}, {"member": "Zn(CH₃)₂", "note": "F* + Zn(CH₃)₂ → CH₃* + ZnF(CH₃). Zn goes to a bridging F that isn't bonded to that Zn atom. In r²SCAN+rVV10 this path's own products lie 1.9 eV above the saddle. ", "HSE06-D3(BJ)": 0.18, "rev-vdW-DF2": 0.17, "RPBE": 0.28, "ωB97M-V": 0.15}]}, {"quantity": "the largest rise on the whole way from the reactants to the products, any desorption included, in eV", "methods_and_checks": ["A model of a step in thermal atomic layer etching. Materials and reagents are varied systematically, so this pair needn't be a known or workable etch. A star marks what is bound to the surface. Each gas is the one written molecule, though some would condense or form dimers, as those of Al and Ga do strongly. Plane-wave PAW DFT on slabs in the DFT code, with no zero-point terms. A learned potential proposed the structures, r²SCAN+rVV10 converged them, and any other method is a single point on those. This sort missed our check against the temperatures at which chlorosilanes begin to exchange Cl for F on fluoride powders, which tests only an order. Over 14 cases, the path's highest point over the free reagent in r²SCAN+rVV10 put 16 of 22 like pairs (73%) in the measured order, where the mark was 75% and chance gives 50%. No other reagent or sort of surface was tested. Si(CH₃)₄, which doesn't react, lay above SiCl₄ on 5 of the 5 fluorides that have both values, where the mark was 5 of 6. No single step's measured barrier was found. RPBE has no dispersion term, so can put a state that dispersion binds, as it does a large adsorbed molecule, far too high. The methods' agreement is therefore also counted without it. A search with twice the effort and another seed led DFT to a highest saddle or a product over 0.1 eV lower in 8 of 28 repeated cases (by up to 1.19 eV), and to another sort of outcome in 3. On bare oxides alone, it found a lower one in 4 of 7. "], "members": [{"member": "Al(CH₃)₃", "note": "F* + Al(CH₃)₃ → CH₃* + AlF(CH₃)₂. Al goes to a bridging F that isn't bonded to that Zn atom. In r²SCAN+rVV10 it is the leaving molecule's desorption (with any later settling of the surface), after the exchange, from the most strongly bound state that a separate search found, into which no path was calculated. Along the path alone it's 1.94 eV. No saddle was found on its path. Its own record lists a doubt.", "r²SCAN+rVV10": 2.28, "HSE06-D3(BJ)": 2.13, "rev-vdW-DF2": 1.86, "RPBE": 0.98, "ωB97M-V": 2.18}, {"member": "AlCl(CH₃)₂", "note": "F* + AlCl(CH₃)₂ → CH₃* + AlFCl(CH₃). Al goes to a bridging F that isn't bonded to that Zn atom. The Al–F bond is already made at the path's start, and its forming may have a barrier. In r²SCAN+rVV10 this path's own products lie 2.5 eV above the saddle. In r²SCAN+rVV10 it is the leaving molecule's desorption (with any later settling of the surface), after the exchange, from the most strongly bound state that a separate search found, into which no path was calculated. Along the path alone it's 2.56 eV. It runs up to products 0.1 eV above their lowest form.", "r²SCAN+rVV10": 3.01, "HSE06-D3(BJ)": 2.74, "rev-vdW-DF2": 2.47, "RPBE": 1.26, "ωB97M-V": 2.91}, {"member": "B(CH₃)₃", "note": "F* + B(CH₃)₃ → CH₃* + BF(CH₃)₂. B goes to a bridging F that isn't bonded to that Zn atom. In r²SCAN+rVV10 this path's own products lie 0.4 eV above the saddle.", "r²SCAN+rVV10": 1.5, "HSE06-D3(BJ)": 1.32, "rev-vdW-DF2": 1.06, "RPBE": 1.33, "ωB97M-V": 1.44}, {"member": "Si(CH₃)₄", "note": "F* + Si(CH₃)₄ → CH₃* + SiF(CH₃)₃. Si goes to a bridging F that isn't bonded to that Zn atom.", "r²SCAN+rVV10": 1.79, "HSE06-D3(BJ)": 1.87, "rev-vdW-DF2": 1.6, "RPBE": 2.02, "ωB97M-V": 1.75}, {"member": "Zn(CH₃)₂", "note": "F* + Zn(CH₃)₂ → CH₃* + ZnF(CH₃). Zn goes to a bridging F that isn't bonded to that Zn atom. In r²SCAN+rVV10 this path's own products lie 1.9 eV above the saddle. It runs up to products 0.1 eV above their lowest form.", "r²SCAN+rVV10": 2.01, "HSE06-D3(BJ)": 1.86, "rev-vdW-DF2": 1.54, "RPBE": 1.04, "ωB97M-V": 1.96}], "agreement": {"margin": 0.03, "all methods but RPBE": {"on_each_member's_sign": {"agree": 5, "disagree": 0}, "on_each_pair's_order": {"agree": 9, "disagree": 1}}, "all methods": {"on_each_member's_sign": {"agree": 5, "disagree": 0}, "on_each_pair's_order": {"agree": 3, "disagree": 7}}, "HSE06-D3(BJ) against r²SCAN+rVV10": {"on_each_member's_sign": {"agree": 5, "disagree": 0}, "on_each_pair's_order": {"agree": 9, "disagree": 0, "too_close_to_tell": 1}, "mean_difference": -0.134, "mean_absolute_difference_as_percent_of_the_mean_size": 7.8, "mean_absolute_difference_in_changes_between_members_as_percent_of_their_mean_size": 20.8}, "rev-vdW-DF2 against r²SCAN+rVV10": {"on_each_member's_sign": {"agree": 5, "disagree": 0}, "on_each_pair's_order": {"agree": 9, "disagree": 1}, "mean_difference": -0.412, "mean_absolute_difference_as_percent_of_the_mean_size": 19.5, "mean_absolute_difference_in_changes_between_members_as_percent_of_their_mean_size": 21.4}, "ωB97M-V against r²SCAN+rVV10": {"on_each_member's_sign": {"agree": 5, "disagree": 0}, "on_each_pair's_order": {"agree": 10, "disagree": 0}, "mean_difference": -0.07, "mean_absolute_difference_as_percent_of_the_mean_size": 3.3, "mean_absolute_difference_in_changes_between_members_as_percent_of_their_mean_size": 4.8}, "RPBE against r²SCAN+rVV10": {"on_each_member's_sign": {"agree": 5, "disagree": 0}, "on_each_pair's_order": {"agree": 3, "disagree": 7}, "mean_difference": -0.792, "mean_absolute_difference_as_percent_of_the_mean_size": 41.7, "mean_absolute_difference_in_changes_between_members_as_percent_of_their_mean_size": 145.0}}}, {"quantity": "the saddle's energy from the gas, in eV", "methods_and_checks": ["A model of a step in thermal atomic layer etching. Materials and reagents are varied systematically, so this pair needn't be a known or workable etch. A star marks what is bound to the surface. Each gas is the one written molecule, though some would condense or form dimers, as those of Al and Ga do strongly. Plane-wave PAW DFT on slabs in the DFT code, with no zero-point terms. A learned potential proposed the structures, r²SCAN+rVV10 converged them, and any other method is a single point on those. This sort missed our check against the temperatures at which chlorosilanes begin to exchange Cl for F on fluoride powders, which tests only an order. Over 14 cases, the path's highest point over the free reagent in r²SCAN+rVV10 put 16 of 22 like pairs (73%) in the measured order, where the mark was 75% and chance gives 50%. No other reagent or sort of surface was tested. Si(CH₃)₄, which doesn't react, lay above SiCl₄ on 5 of the 5 fluorides that have both values, where the mark was 5 of 6. No single step's measured barrier was found. RPBE has no dispersion term, so can put a state that dispersion binds, as it does a large adsorbed molecule, far too high. The methods' agreement is therefore also counted without it. A search with twice the effort and another seed led DFT to a highest saddle or a product over 0.1 eV lower in 8 of 28 repeated cases (by up to 1.19 eV), and to another sort of outcome in 3. On bare oxides alone, it found a lower one in 4 of 7. "], "members": [{"member": "Al(CH₃)₃", "note": "F* + Al(CH₃)₃ → CH₃* + AlF(CH₃)₂. Al goes to a bridging F that isn't bonded to that Zn atom. The path rises with no saddle."}, {"member": "AlCl(CH₃)₂", "note": "F* + AlCl(CH₃)₂ → CH₃* + AlFCl(CH₃). Al goes to a bridging F that isn't bonded to that Zn atom. The Al–F bond is already made at the path's start, and its forming may have a barrier. In r²SCAN+rVV10 this path's own products lie 2.5 eV above the saddle.", "r²SCAN+rVV10": -2.2, "HSE06-D3(BJ)": -1.94, "rev-vdW-DF2": -1.76, "RPBE": -0.32, "ωB97M-V": -2.08}, {"member": "B(CH₃)₃", "note": "F* + B(CH₃)₃ → CH₃* + BF(CH₃)₂. B goes to a bridging F that isn't bonded to that Zn atom. In r²SCAN+rVV10 this path's own products lie 0.4 eV above the saddle.", "r²SCAN+rVV10": 0.19, "HSE06-D3(BJ)": 0.33, "rev-vdW-DF2": 0.31, "RPBE": 1.33, "ωB97M-V": 0.3}, {"member": "Si(CH₃)₄", "note": "F* + Si(CH₃)₄ → CH₃* + SiF(CH₃)₃. Si goes to a bridging F that isn't bonded to that Zn atom.", "r²SCAN+rVV10": 0.78, "HSE06-D3(BJ)": 0.97, "rev-vdW-DF2": 0.86, "RPBE": 2.02, "ωB97M-V": 0.84}, {"member": "Zn(CH₃)₂", "note": "F* + Zn(CH₃)₂ → CH₃* + ZnF(CH₃). Zn goes to a bridging F that isn't bonded to that Zn atom. In r²SCAN+rVV10 this path's own products lie 1.9 eV above the saddle. ", "HSE06-D3(BJ)": -0.55, "rev-vdW-DF2": -0.44, "RPBE": 0.4, "ωB97M-V": -0.6}]}, {"quantity": "the adsorption energy, in eV", "methods_and_checks": ["A model of a step in thermal atomic layer etching. Materials and reagents are varied systematically, so this pair needn't be a known or workable etch. A star marks what is bound to the surface. Each gas is the one written molecule, though some would condense or form dimers, as those of Al and Ga do strongly. Plane-wave PAW DFT on slabs in the DFT code, with no zero-point terms. A learned potential proposed the structures, r²SCAN+rVV10 converged them, and any other method is a single point on those. This sort missed our check against the temperatures at which chlorosilanes begin to exchange Cl for F on fluoride powders, which tests only an order. Over 14 cases, the path's highest point over the free reagent in r²SCAN+rVV10 put 16 of 22 like pairs (73%) in the measured order, where the mark was 75% and chance gives 50%. No other reagent or sort of surface was tested. Si(CH₃)₄, which doesn't react, lay above SiCl₄ on 5 of the 5 fluorides that have both values, where the mark was 5 of 6. No single step's measured barrier was found. RPBE has no dispersion term, so can put a state that dispersion binds, as it does a large adsorbed molecule, far too high. The methods' agreement is therefore also counted without it. A search with twice the effort and another seed led DFT to a highest saddle or a product over 0.1 eV lower in 8 of 28 repeated cases (by up to 1.19 eV), and to another sort of outcome in 3. On bare oxides alone, it found a lower one in 4 of 7. "], "members": [{"member": "Al(CH₃)₃", "note": "F* + Al(CH₃)₃ → CH₃* + AlF(CH₃)₂. The gas is bound as an adduct, by its Al to the surface's F. Its own record lists a doubt.", "r²SCAN+rVV10": -1.81, "HSE06-D3(BJ)": -1.57, "rev-vdW-DF2": -1.38, "RPBE": -0.08, "ωB97M-V": -1.68}, {"member": "AlCl(CH₃)₂", "note": "F* + AlCl(CH₃)₂ → CH₃* + AlFCl(CH₃). The gas is bound as an adduct, by its Al to the surface's F.", "r²SCAN+rVV10": -2.24, "HSE06-D3(BJ)": -2.0, "rev-vdW-DF2": -1.77, "RPBE": -0.4, "ωB97M-V": -2.13}, {"member": "B(CH₃)₃", "note": "F* + B(CH₃)₃ → CH₃* + BF(CH₃)₂.", "r²SCAN+rVV10": -0.87, "HSE06-D3(BJ)": -0.7, "rev-vdW-DF2": -0.59, "RPBE": 0.44, "ωB97M-V": -0.79}, {"member": "Si(CH₃)₄", "note": "F* + Si(CH₃)₄ → CH₃* + SiF(CH₃)₃.", "r²SCAN+rVV10": -1.01, "HSE06-D3(BJ)": -0.9, "rev-vdW-DF2": -0.74, "RPBE": 0.31, "ωB97M-V": -0.91}, {"member": "Zn(CH₃)₂", "note": "F* + Zn(CH₃)₂ → CH₃* + ZnF(CH₃).", "r²SCAN+rVV10": -0.85, "HSE06-D3(BJ)": -0.73, "rev-vdW-DF2": -0.6, "RPBE": 0.12, "ωB97M-V": -0.75}], "agreement": {"margin": 0.03, "all methods but RPBE": {"on_each_member's_sign": {"agree": 5, "disagree": 0}, "on_each_pair's_order": {"agree": 9, "disagree": 0, "too_close_to_tell": 1}}, "all methods": {"on_each_member's_sign": {"agree": 2, "disagree": 3}, "on_each_pair's_order": {"agree": 8, "disagree": 2}}, "HSE06-D3(BJ) against r²SCAN+rVV10": {"on_each_member's_sign": {"agree": 5, "disagree": 0}, "on_each_pair's_order": {"agree": 9, "disagree": 0, "too_close_to_tell": 1}, "mean_difference": 0.176, "mean_absolute_difference_as_percent_of_the_mean_size": 13.0, "mean_absolute_difference_in_changes_between_members_as_percent_of_their_mean_size": 10.2}, "rev-vdW-DF2 against r²SCAN+rVV10": {"on_each_member's_sign": {"agree": 5, "disagree": 0}, "on_each_pair's_order": {"agree": 9, "disagree": 0, "too_close_to_tell": 1}, "mean_difference": 0.34, "mean_absolute_difference_as_percent_of_the_mean_size": 25.1, "mean_absolute_difference_in_changes_between_members_as_percent_of_their_mean_size": 16.1}, "ωB97M-V against r²SCAN+rVV10": {"on_each_member's_sign": {"agree": 5, "disagree": 0}, "on_each_pair's_order": {"agree": 9, "disagree": 0, "too_close_to_tell": 1}, "mean_difference": 0.104, "mean_absolute_difference_as_percent_of_the_mean_size": 7.7, "mean_absolute_difference_in_changes_between_members_as_percent_of_their_mean_size": 3.0}, "RPBE against r²SCAN+rVV10": {"on_each_member's_sign": {"agree": 2, "disagree": 3}, "on_each_pair's_order": {"agree": 8, "disagree": 1, "too_close_to_tell": 1}, "mean_difference": 1.43, "mean_absolute_difference_as_percent_of_the_mean_size": 105.8, "mean_absolute_difference_in_changes_between_members_as_percent_of_their_mean_size": 58.1}}}, {"quantity": "the reaction energy, in eV", "methods_and_checks": ["A model of a step in thermal atomic layer etching. Materials and reagents are varied systematically, so this pair needn't be a known or workable etch. A star marks what is bound to the surface. Each gas is the one written molecule, though some would condense or form dimers, as those of Al and Ga do strongly. Plane-wave PAW DFT on slabs in the DFT code, with no zero-point terms. A learned potential proposed the structures, r²SCAN+rVV10 converged them, and any other method is a single point on those. This sort missed our check against the temperatures at which chlorosilanes begin to exchange Cl for F on fluoride powders, which tests only an order. Over 14 cases, the path's highest point over the free reagent in r²SCAN+rVV10 put 16 of 22 like pairs (73%) in the measured order, where the mark was 75% and chance gives 50%. No other reagent or sort of surface was tested. Si(CH₃)₄, which doesn't react, lay above SiCl₄ on 5 of the 5 fluorides that have both values, where the mark was 5 of 6. No single step's measured barrier was found. RPBE has no dispersion term, so can put a state that dispersion binds, as it does a large adsorbed molecule, far too high. The methods' agreement is therefore also counted without it. A search with twice the effort and another seed led DFT to a highest saddle or a product over 0.1 eV lower in 8 of 28 repeated cases (by up to 1.19 eV), and to another sort of outcome in 3. On bare oxides alone, it found a lower one in 4 of 7. "], "members": [{"member": "Al(CH₃)₃", "note": "F* + Al(CH₃)₃ → CH₃* + AlF(CH₃)₂. The surface after is in the lowest form that was found with the ligand on that atom, and not the path's own. In that form the metal atom has moved by 1.6 Å, and the value includes that. Its own record lists a doubt.", "r²SCAN+rVV10": 0.03, "rev-vdW-DF2": -0.37, "RPBE": -0.65, "HSE06-D3(BJ)": -0.12, "ωB97M-V": -0.01}, {"member": "AlCl(CH₃)₂", "note": "F* + AlCl(CH₃)₂ → CH₃* + AlFCl(CH₃). The surface after is in the lowest form that was found with the ligand on that atom, and not the path's own. In that form the metal atom has moved by 1.6 Å, and the value includes that.", "r²SCAN+rVV10": 0.18, "rev-vdW-DF2": -0.2, "RPBE": -0.49, "HSE06-D3(BJ)": 0.05, "ωB97M-V": 0.16}, {"member": "B(CH₃)₃", "note": "F* + B(CH₃)₃ → CH₃* + BF(CH₃)₂. The surface after is in the lowest form that was found with the ligand on that atom, and not the path's own. In that form the metal atom has moved by 1.6 Å, and the value includes that.", "r²SCAN+rVV10": 0.55, "rev-vdW-DF2": 0.16, "RPBE": -0.16, "HSE06-D3(BJ)": 0.37, "ωB97M-V": 0.5}, {"member": "Si(CH₃)₄", "note": "F* + Si(CH₃)₄ → CH₃* + SiF(CH₃)₃. The surface after is in the lowest form that was found with the ligand on that atom, and not the path's own. In that form the metal atom has moved by 1.6 Å, and the value includes that.", "r²SCAN+rVV10": 0.5, "rev-vdW-DF2": 0.15, "RPBE": -0.17, "HSE06-D3(BJ)": 0.37, "ωB97M-V": 0.47}, {"member": "Zn(CH₃)₂", "note": "F* + Zn(CH₃)₂ → CH₃* + ZnF(CH₃). The surface after is in the lowest form that was found with the ligand on that atom, and not the path's own. In that form the metal atom has moved by 1.6 Å, and the value includes that.", "r²SCAN+rVV10": 1.02, "rev-vdW-DF2": 0.6, "RPBE": 0.28, "HSE06-D3(BJ)": 0.85, "ωB97M-V": 1.0}], "agreement": {"margin": 0.03, "all methods but RPBE": {"on_each_member's_sign": {"agree": 3, "disagree": 1, "too_close_to_tell": 1}, "on_each_pair's_order": {"agree": 9, "disagree": 0, "too_close_to_tell": 1}}, "all methods": {"on_each_member's_sign": {"agree": 1, "disagree": 3, "too_close_to_tell": 1}, "on_each_pair's_order": {"agree": 9, "disagree": 0, "too_close_to_tell": 1}}, "rev-vdW-DF2 against r²SCAN+rVV10": {"on_each_member's_sign": {"agree": 3, "disagree": 1, "too_close_to_tell": 1}, "on_each_pair's_order": {"agree": 9, "disagree": 0, "too_close_to_tell": 1}, "mean_difference": -0.388, "mean_absolute_difference_as_percent_of_the_mean_size": 85.1, "mean_absolute_difference_in_changes_between_members_as_percent_of_their_mean_size": 6.8}, "HSE06-D3(BJ) against r²SCAN+rVV10": {"on_each_member's_sign": {"agree": 4, "disagree": 0, "too_close_to_tell": 1}, "on_each_pair's_order": {"agree": 9, "disagree": 0, "too_close_to_tell": 1}, "mean_difference": -0.152, "mean_absolute_difference_as_percent_of_the_mean_size": 33.3, "mean_absolute_difference_in_changes_between_members_as_percent_of_their_mean_size": 6.0}, "ωB97M-V against r²SCAN+rVV10": {"on_each_member's_sign": {"agree": 4, "disagree": 0, "too_close_to_tell": 1}, "on_each_pair's_order": {"agree": 9, "disagree": 0, "too_close_to_tell": 1}, "mean_difference": -0.032, "mean_absolute_difference_as_percent_of_the_mean_size": 7.0, "mean_absolute_difference_in_changes_between_members_as_percent_of_their_mean_size": 3.4}, "RPBE against r²SCAN+rVV10": {"on_each_member's_sign": {"agree": 1, "disagree": 3, "too_close_to_tell": 1}, "on_each_pair's_order": {"agree": 9, "disagree": 0, "too_close_to_tell": 1}, "mean_difference": -0.694, "mean_absolute_difference_as_percent_of_the_mean_size": 152.2, "mean_absolute_difference_in_changes_between_members_as_percent_of_their_mean_size": 7.7}}}]}